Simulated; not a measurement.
{"formula": "LiTaO3", "space_group": "Pnma", "property": "point defect", "of": {"defect": "interstitial Ta"}, "method": {"name": "HSE06 supercell at one k-point, with the atoms held where r²SCAN left them after a search in PBEsol, and corrected for its size", "program": "VASP 6.6.1, with our DFT code for the band gap and the permittivities, and pydefect 0.10.1 for the correction"}, "notes": ["Charges from +5 to +1 were calculated, in a supercell of 80 atoms whose images lie 9.9 Å apart. There, at one mean-value k-point, away from Γ, VASP relaxed 15 defect structures with PBEsol, and then, with r²SCAN, the best at each charge that the defect held. A relaxation stops, often at its first step in the second functional, once it is predicted to gain under 4 meV more in the first or 8 meV in the second, and that gain is counted. One that runs out of steps may have up to 50 meV left. The size correction (after Kumagai and Oba) uses a static permittivity of 19 to 76 by axis.", "In such a compound of Ta, HSE06's gap may be too wide as well as too narrow, and the levels' depths err with it.", "The remaining notes are on the crystal's structure and ground state.", "In a wide-gap oxide of Ti, V, Nb, Ta, Mo or W, the gap in r²SCAN is typically 0 to 15% below the measured edge of absorption, by our tests."], "caution": "Some of these results are doubtful; see the notes after them.", "structure": {"cell": {"a": 5.076, "b": 8.499, "c": 4.702}, "sites": [["Li", "4a", 0, 0, 0], ["Ta", "4c", 0.0564, 0.25, 0.4431], ["O", "4c", 0.3917, 0.25, 0.6924], ["O", "8d", 0.2022, 0.6023, 0.7068]], "relaxed_in": "r²SCAN", "starting_structure": "a calculated one from the Materials Project"}, "values": {"host_band_gap_eV": 4.24, "stable_charges": null, "transition_levels": [{"charges": "+5/+4", "above_valence_band_eV": 3.26, "below_conduction_band_eV": 0.98}, {"charges": "+4/+2", "above_valence_band_eV": null, "below_conduction_band_eV": null}, {"charges": "+2/+1", "above_valence_band_eV": 3.39, "below_conduction_band_eV": 0.85}, {"charges": "+1/0", "above_valence_band_eV": null, "below_conduction_band_eV": null}]}, "ground_state": {"method": "r²SCAN", "program": "our DFT code", "energy_above_hull_meV_per_atom": 111, "magnetic_order": "none"}, "notes_on_the_results": {"notes": ["From another starting structure this defect rearranged the whole cell, so a lower form exists, its energies are upper limits, and its levels may be wrong.", "VASP then ran HSE06 on five of the defect's structures and on the perfect cell, with the atoms held. Those are the states that were stable in r²SCAN or might become so, with any other spin that lay lowest in PBEsol but that neither of the two could hold, and the hybrid hasn't tested any other charge. The valence-band top is the perfect cell's highest level, moved by r²SCAN's step from its k-point to the true top, and the gap of 4.2 eV is HSE06's by our DFT code. These values leave out spin–orbit coupling, which hardly changes the ground state's gap.", "The study in r²SCAN has these doubts. The closed shell at a charge of +3 came out unstable beside a stable open one, from whose structure it wasn't started. So a lower form or spin of it may have been missed, and its energy and levels aren't settled. The hybrid ran only on its structures, so a level beside a charge of +3 isn't settled here either.", "As the Fermi level rises through the gap, the defect's charge seems to go from +5 to +4, then +2, then +1, then 0. (+5/+4) lies 3.26 eV above the valence-band top and 0.98 eV below the conduction-band bottom. (+4/+2) isn't settled, and came out 3.38 eV above the valence-band top and 0.86 eV below the conduction-band bottom. It takes more than one electron at once (negative U), and there the charge +3 lies 0.23 eV higher. (+2/+1) lies 3.39 eV above the valence-band top and 0.85 eV below the conduction-band bottom. (+1/0) isn't settled: at a charge of 0, its electron might trap itself in so polar a crystal, and no distortion that would trap it was calculated. It isn't known whether the defect can turn negative.", "Counting from the valence-band top, the study from r²SCAN's energies, in the same gap, has (+5/+2) at 3.26 eV; (+2/+1) at 3.42 eV; (+1/0) not settled. Not all of that study's levels are settled.", "At a charge of +2, with one unpaired electron and 63% of the atoms' spin on two Ta, it has 5 O at 1.89 to 2.25 Å, and one Ta atom has moved 1.4 Å away from it. At a charge of +4, with one unpaired electron and 56% of the atoms' spin on one Ta, it has 8 O at 1.98 to 2.37 Å, and one Li atom has moved 3.7 Å away from it. At a charge of +1, it has 6 O at 1.90 to 2.32 Å, and one Ta atom has moved 1.5 Å away from it. At a charge of +5, it has 7 O at 1.94 to 2.23 Å, and one Li atom has moved 3.7 Å away from it.", "At a charge of +4 at least one starting structure didn't settle, or rearranged the whole cell, and is left out. Where Ta has a partly filled d or f shell, its levels are less sure, since its structures and spins come from semilocal functionals, and a hybrid too can misplace such a shell. At a charge of +5 the correction for the cell's size is 2.5 eV. It takes the charge as a point, and hasn't been tested here at so high a charge, so what rests on that state is less sure than usual.", "Each charge's spin was chosen at a k-point that splits degenerate levels, and in PBEsol unless another came close there, so a higher one may be the true one. Only its likeliest places were calculated, so a lower one may have been missed. At a charge of +4 and +5 it has pushed one Li so far that it may have taken that atom's site, and left that atom as the interstitial. The two may then cost less apart. Only the nearest neighbours are listed, so longer bonds may be left out.", "The remaining notes are on the crystal's structure and ground state.", "The crystal lies 111 meV per atom above another structure of this formula, a measured one (COD 2101846) in space group R3c."], "on_the_method": {"known_error": "This sort of defect wasn't checked systematically, but donors' levels deeper than 0.1 eV were 0.3 eV from measured ones on average, and anion vacancies' 0.5 eV."}}, "run_times": {"this_property": ["Our DFT code, r²SCAN single point (20 atoms, 48 k-points): 11 s on 4 vCPUs (AMD EPYC).", "Our DFT code, HSE06 single point (20 atoms, 32 k-points): 26 s on 16 vCPUs (AMD EPYC).", "Our DFT code, r²SCAN single point with band energies (20 atoms, 108 k-points, bands at 4 k-points): 16 s on 4 vCPUs (Intel Xeon Platinum 8488C).", "Our DFT code, r²SCAN DFPT Γ-point phonons, permittivity and Born charges with their ground state (20 atoms, 48 k-points, 192-point k-mesh for the field's response in a reduced basis): 4.0 min on 16 vCPUs (AMD EPYC).", "pydefect, finite-size charge corrections, 27 runs: 2 to 3 s each on 4 vCPUs, summing to 64 s.", "Its runs, timed or not, include those on the perfect crystal, and the semilocal search for the defect's structures."]}}